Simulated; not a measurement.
{"formula": "Sr2ZnSbP", "space_group": "P2_1/m", "property": "point defect", "of": {"defect": "Li on Zn's site"}, "method": {"name": "DD-RSH-CAM supercell at one k-point, with the atoms held where r²SCAN+rVV10 left them after a search in PBEsol, and corrected for its size", "program": "VASP 6.6.1, with our DFT code for the band gap and the permittivities, and pydefect 0.10.1 for the correction", "known_error": "Four deep acceptors' levels were 0.4 to 1.2 eV deeper than measured."}, "notes": ["Charges from +1 to −1 were calculated, in a supercell of 50 atoms whose images lie 11.1 Å apart. There, at one mean-value k-point, away from Γ, VASP relaxed ten defect structures with PBEsol, and then, with r²SCAN+rVV10, the best at each charge that the defect held. A relaxation stops, often at its first step in the second functional, once it is predicted to gain under 4 meV more in the first or 8 meV in the second, and that gain is counted. One that runs out of steps may have up to 50 meV left. The size correction (after Kumagai and Oba) uses a static permittivity of 12.8 to 18.1 by axis.", "Only the nearest neighbours are listed, so longer bonds may be left out.", "A shallow level's depth isn't the hybrid's own, since the model takes its mass and permittivity from the study in r²SCAN.", "The remaining notes are on the crystal's structure and ground state.", "Without spin–orbit coupling, a narrow gap in r²SCAN+rVV10 of a compound of Sb, Te, Hg or Tl can be too wide as well as too narrow."], "caution": "Some of these results are doubtful; see the notes after them.", "structure": {"cell": {"a": 7.528, "b": 4.423, "c": 9.309, "beta": 106.76}, "sites": [["Sr", "2e", 0.1894, 0.25, 0.3951], ["Sr", "2e", 0.2263, 0.25, 0.9698], ["Zn", "2e", 0.5143, 0.25, 0.7379], ["Sb", "2e", 0.6901, 0.25, 0.3018], ["P", "2e", 0.8259, 0.25, 0.8234]], "relaxed_in": "r²SCAN+rVV10", "starting_structure": "a calculated one from the Alexandria database"}, "values": {"host_band_gap_eV": 1.13, "stable_charges": [0, -1], "transition_levels": [{"charges": "0/-1", "above_valence_band_eV": 0.01, "below_conduction_band_eV": 1.12, "kind": "shallow acceptor"}]}, "ground_state": {"method": "r²SCAN+rVV10", "program": "our DFT code", "energy_above_hull_meV_per_atom": 9, "magnetic_order": "none"}, "notes_on_the_results": {"notes": ["VASP then ran DD-RSH-CAM on two of the defect's structures and on the perfect cell, with the atoms held. Those are the states that were stable in r²SCAN or might become so, and the hybrid hasn't tested any other charge. The valence-band top is the perfect cell's highest level, moved by r²SCAN's step from its k-point to the true top, and the gap of 1.1 eV is DD-RSH-CAM's by our DFT code. These values leave out spin–orbit coupling, which narrows the ground state's gap by 0.03 eV. DD-RSH-CAM's share of exact exchange falls from 100% at short range to 11% at long range, which is the inverse of the crystal's electronic permittivity, and is half way between at 0.4 Å.", "As the Fermi level rises through the gap, the defect's charge goes from 0 to −1. (0/−1) is shallow: no deeper state of its hole was found, and a hydrogen-like model with a calculated band mass of 0.23 free-electron masses binds it by roughly 0.013 eV. No positive state was found to be stable in the gap.", "Counting from the valence-band top, the study from r²SCAN+rVV10's energies, in HSE06's gap of 1.0 eV, has (0/−1) shallow, about 0.013 eV from the valence-band top by a hydrogen-like model.", "At a charge of −1, it has 1 P at 2.31 Å and 2 Sb at 2.72 Å, where Zn had 1 P at 2.25 Å and 2 Sb at 2.66 Å.", "In DD-RSH-CAM some of the charge is in a band at a charge of 0, so that state is left out.", "These further numbers aren't settled. A state at a charge of 0 isn't counted, since some of the charge is in a band. If it is counted, then by DD-RSH-CAM's own states, at 0 and −1, (0/−1) lies 0.10 eV inside the valence band. The energy of so spread a hole depends on the cell. At its one k-point, the perfect crystal's highest filled level lies 0.42 eV below the valence-band top, and the hole gains up to 0.18 eV by exchange with itself."]}, "run_times": {"this_property": ["Our DFT code, r²SCAN DFPT permittivity and Born charges with their ground state (10 atoms, 72 k-points, 216-point k-mesh for the density and further k-points of its own for the field's response): 2.0 min on 16 vCPUs (AMD EPYC).", "Our DFT code, RPA@r²SCAN dielectric matrix at one q-point with its ground state (10 atoms, 2 k-points, 1,238 empty bands, 150 eV screening cutoff): 34 s on 16 vCPUs (Intel Xeon).", "Our DFT code, DD-RSH-CAM single point (10 atoms, 48 k-points): 72 s on 16 vCPUs (Intel Xeon).", "Our DFT code, DD-RSH-CAM's screened stand-in single point with band energies (10 atoms, 48 k-points, bands at 1 k-point): 85 s on 16 vCPUs (Intel Xeon).", "Our DFT code, r²SCAN single point, 2 runs (10 atoms): 16 s (36 k-points) and 20 s (140 k-points) on 4 vCPUs (AMD EPYC).", "Our DFT code, r²SCAN single point with band energies (10 atoms, 72 k-points, bands at 134 k-points): 14 s on 16 vCPUs (AMD EPYC).", "Our DFT code, r²SCAN single point with band energies, 2 runs (10 atoms, 72 k-points): 12 s (bands at 16 k-points) and 14 s (bands at 15 k-points) on 4 vCPUs (AMD EPYC).", "Our DFT code, HSE06 single point with band energies (10 atoms, 48 k-points, bands at 1 k-point): 1.7 min on 16 vCPUs (Intel Xeon).", "Our DFT code, r²SCAN single point with band energies (10 atoms, 72 k-points, bands at 4 k-points): 16 s on 4 vCPUs (Intel Xeon).", "Our DFT code, r²SCAN DFPT Γ-point phonons, permittivity and Born charges with their ground state (10 atoms, 72 k-points, 216-point k-mesh for the density and further k-points of its own for the field's response): 2.6 min on 16 vCPUs (Intel Xeon).", "pydefect, finite-size charge corrections, 10 runs: 1 to 2 s each on 4 vCPUs, summing to 15 s.", "Its runs, timed or not, include those on the perfect crystal, and the semilocal search for the defect's structures."]}}